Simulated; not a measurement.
{"formula": "KTlO2", "space_group": "R-3m", "property": "point defect", "of": {"defect": "Ba on K's site"}, "method": {"name": "r²SCAN supercell at one k-point, searched from several starting structures in PBEsol, relaxed in VASP, given its energies by single points in our DFT code, corrected for its size, and set against HSE06's band edges", "program": "VASP 6.6.1 for the supercells' structures, with our DFT code for their energies, our DFT code for the band edges and the permittivity, and pydefect 0.10.1 for the correction", "known_error": "Twenty donors' levels were 0.15 eV from measured ones on average, but the seven deeper than 0.1 eV were 0.4 off and the worst 1.4; formation energies were 0.5 eV off for Schottky and Frenkel pairs, nearly all in halides, and a like calculation of neutral oxygen vacancies was 0.8 eV off. All those tests but the oxygen vacancies' had VASP's energies for the supercells, and not our DFT code's. The cells weren't relaxed again in our DFT code, which would usually change the energies only slightly."}, "notes": ["Charges from +1 to −1 were calculated, in a supercell of 64 atoms whose images lie 10.0 Å apart. There, at one mean-value k-point, away from Γ, VASP relaxed nine defect structures with PBEsol, and then, with r²SCAN, the best at each charge that the defect held. A relaxation stops, often at its first step in the second functional, once it is predicted to gain under 4 meV more in the first or 8 meV in the second, and that gain is counted. One that runs out of steps may have up to 50 meV left. The size correction (after Kumagai and Oba) uses a static permittivity of 7.9 to 15.1 by axis.", "Only the nearest neighbours are listed, so longer bonds may be left out.", "The remaining notes are on the crystal's structure and ground state.", "The gap in r²SCAN is typically 20 to 30% too narrow, by our tests."], "caution": "Some of these results are doubtful; see the notes after them.", "structure": {"cell": {"a": 3.449, "c": 18.302}, "sites": [["K", "3a", 0, 0, 0], ["Tl", "3b", 0, 0, 0.5], ["O", "6c", 0, 0, 0.232]], "relaxed_in": "r²SCAN", "starting_structure": "a calculated one from the Materials Project"}, "values": {"host_band_gap_eV": 2.08, "stable_charges": [1, 0], "further_charges_may_be_stable": true, "transition_levels": [{"charges": "+1/0", "above_valence_band_eV": 2.05, "below_conduction_band_eV": 0.03, "kind": "shallow donor"}], "formation_energy_with_fermi_level_at_valence_band_top_eV": {"+1": -1.64, "0": 0.41}, "formation_energy_with_fermi_level_in_mid_gap_eV": -0.6, "growth_for_these_energies": {"favours_the_defect": "most", "chemical_potentials_from_elements_at_0_K_eV": {"Ba": -4.36, "K": -1.78}, "in_equilibrium_with": ["solid Tl₂Ba₂O₃ from our own calculations", "solid Tl₂Ba₂O₅ from the Materials Project"]}}, "ground_state": {"method": "r²SCAN", "program": "our DFT code", "energy_above_hull_meV_per_atom": 0, "magnetic_order": "none"}, "notes_on_the_results": {"notes": ["Aligned by the mean electrostatic potential, HSE06's valence-band top lies 0.64 eV below r²SCAN's, and its conduction-band bottom 0.15 eV above r²SCAN's, whose gap is 1.29 eV with the supercell's settings. These values leave out spin–orbit coupling, which narrows the ground state's gap by 0.05 eV. Unless it is said below, a deep level stays put while those edges move, so its depth changes by that edge's shift.", "The formation energies and levels are from single points in our DFT code with r²SCAN, at the same k-point, on the structures that VASP relaxed: the perfect cell's and the defect's at a charge of +1. The elements' energies are our DFT code's too, as the chemical potentials are. The structures, the spins, the orbitals that decide which states count and the band masses are VASP's. So are r²SCAN's own gap and band edges above.", "The level (+1/0) is shallow: no deeper state of its electron was found by a search that began in PBEsol, and a hydrogen-like model with a calculated band mass of 0.32 free-electron masses binds it by roughly 0.03 eV.", "At a charge of +1, it has 6 O at 2.68 Å, where K had 6 O at 2.72 Å.", "At a charge of −1 the extra electrons spread widely from each of the search's usual starting structures that settled in PBEsol, whose conduction band lies too low. So three distorted starting structures were relaxed again at a k-point where that band lies 0.45 eV higher. None gave a settled structure with those electrons localised in the gap. A DX centre isn't ruled out.", "O₂ is taken as no richer than at 1000 K and 1 bar, and all else is at 0 K. With the Fermi level less than 1.64 eV above the valence-band top its energy is below zero, so it would form until it had pushed the Fermi level back."]}, "run_times": {"this_property": ["Our DFT code, r²SCAN single point (4 atoms, 196 k-points): 5 s on 4 vCPUs (AMD EPYC).", "Our DFT code, HSE06 single point (4 atoms, 256 k-points): 10 s on 16 vCPUs (AMD EPYC).", "Our DFT code, r²SCAN single point with band energies (4 atoms, 432 k-points, bands at 4 k-points): 5 s on 4 vCPUs (AMD EPYC).", "Our DFT code, r²SCAN DFPT Γ-point phonons, permittivity and Born charges with their ground state (4 atoms, 432 k-points, further k-points of its own for the field's response): 13 s on 16 vCPUs (AMD EPYC).", "pydefect, finite-size charge corrections, 9 runs: 2 s each on 4 vCPUs (Intel Xeon), summing to 18 s.", "Our DFT code, r²SCAN single point, 2 runs (64 atoms, 1 k-point): 24 s (charged cell) and 28 s on 4 vCPUs (Intel Xeon).", "Its runs, timed or not, include those on the perfect crystal, and any on an element, but not those behind its hull of competing phases."]}}